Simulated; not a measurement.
{"formula": "CaCu2F9", "space_group": "P321", "property": "altermagnetism and spin splitting", "method": {"name": "r²SCAN", "program": "dft", "known_error": "Its classing of a given order agreed with a second analysis for all 137 antiferromagnets in our tests, so it is as sure as the calculated order and structure."}, "notes": ["These values belong to the calculated collinear order, which may well not be the real one, and another order would have others.", "The remaining notes are on the crystal's structure and ground state.", "r²SCAN can choose the wrong magnetic order, or give one to a crystal that really has none."], "caution": "The crystal's structure or ground state is in some doubt; see the notes after the results.", "structure": {"cell": {"a": 4.911, "c": 7.19}, "sites": [["Ca", "1a", 0, 0, 0], ["Cu", "2d", "1/3", "2/3", 0.3521], ["F", "3f", 0.6365, 0, 0.5], ["F", "6g", 0.0352, 0.365, 0.2032]], "relaxed_in": "r²SCAN", "starting_structure": "a calculated one, made by putting other elements into a structure from the Materials Project or the Crystallography Open Database and relaxing it with the learned potential PET-OMat"}, "values": {"is_altermagnet": false, "largest_spin_moment_within_a_sphere_μB": 0.86, "best_other_order_less_best_altermagnet_meV_per_magnetic_atom": -61}, "ground_state": {"method": "r²SCAN", "program": "dft", "energy_above_hull_meV_per_atom": 77, "magnetic_order": "antiferromagnetic"}, "notes_on_the_results": {"notes": ["In the calculated order, spins are opposed in 2/3 of the Cu–Cu pairs at 3.54 Å and in 2/3 at 4.91 Å. The real crystal's pattern can be another.", "It isn't an altermagnet, since a translation takes one spin's atoms to the other's, which makes the two spins' bands the same at every k-point. Of the orders that were searched, the best altermagnet lies 61 meV per Cu higher. That compares the best order of each sort on the structure and k-points of the search's rougher runs, and so leaves out what each gains by relaxing.", "The remaining notes are on the crystal's structure and ground state.", "In its magnetic order, a distortion strains the crystal by up to 2.0% and shifts atoms by up to 0.06 Å, which is averaged out in the structure that is given.", "Without a U, the gap in r²SCAN of a compound with moments on an open d shell can be several times too narrow."]}}